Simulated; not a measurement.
{"formula": "ScTi2Zn3", "space_group": "P4/mmm", "property": "altermagnetism and spin splitting", "method": {"name": "r²SCAN", "program": "dft", "known_error": "Its classing of a given order agreed with a second analysis for all 137 antiferromagnets in our tests, so it is as sure as the calculated order and structure."}, "notes": ["The remaining notes are on the crystal's structure and ground state.", "r²SCAN can give a metal moments that are too large, or that the real one lacks, and can choose the wrong order."], "caution": "The crystal's structure or ground state is in some doubt; see the notes after the results.", "values": {"is_altermagnet": false, "largest_spin_moment_within_a_sphere_μB": 0.69}, "structure": {"cell": {"a": 3.223, "c": 9.448}, "sites": [["Sc", "1a", 0, 0, 0], ["Ti", "2g", 0, 0, 0.3422], ["Zn", "1d", 0.5, 0.5, 0.5], ["Zn", "2h", 0.5, 0.5, 0.1827]], "relaxed_in": "r²SCAN", "starting_structure": "a calculated one from the Alexandria database"}, "ground_state": {"method": "r²SCAN", "program": "dft", "energy_above_hull_meV_per_atom": 30, "magnetic_order": "antiferromagnetic"}, "notes_on_the_results": {"notes": ["In the calculated order, spins are parallel out to 2.98 Å, and opposed in half of the Ti–Ti pairs at 3.22 Å and in half at 4.39 Å. The real crystal's pattern can be another.", "It isn't an altermagnet, since a translation takes one spin's atoms to the other's, which makes the two spins' bands the same at every k-point. None of the orders that were searched is one.", "The remaining notes are on the crystal's structure and ground state.", "In its magnetic order, a distortion strains the crystal by up to 0.8%, which is averaged out in the structure that is given."]}}